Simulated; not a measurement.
{"formula": "Ti5Mn4Pt", "space_group": "P4/mmm", "property": "Bader charges", "method": {"name": "r²SCAN, with Bader's analysis of the density", "program": "our DFT code", "known_error": "In our tests on over 100 crystals, our DFT code's and VASP's mean charges of an element differed by 0.01 e in the median, and by about 0.3 e at most, in perchlorates, where our DFT code's match a calculation with all the electrons."}, "notes": ["Sites are numbered by element in the order of the structure's list, and are given only where an element's atoms differ by 0.05 e or more.", "A Bader charge is not an oxidation state: in a salt it's usually smaller, and in an alloy it also counts how the atoms share the space.", "Our own script averages the atoms' charges, and gives any maximum of the density on a bond between two like atoms of a non-metal or metalloid to those atoms.", "Electrons between the atoms, as in an electride, count as an atom's unless the density has a maximum there.", "The values leave out spin–orbit coupling.", "The remaining notes are on the crystal's structure and ground state.", "r²SCAN can give a metal moments that are too large, or that the real one lacks, and can choose the wrong order."], "caution": "The crystal's structure or ground state is in some doubt; see the notes after the results.", "structure": {"cell": {"a": 3.027, "c": 15.166}, "sites": [["Ti", "1a", 0, 0, 0], ["Ti", "2g", 0, 0, 0.202], ["Ti", "2g", 0, 0, 0.3891], ["Mn", "2h", 0.5, 0.5, 0.0986], ["Mn", "2h", 0.5, 0.5, 0.3002], ["Pt", "1d", 0.5, 0.5, 0.5]], "relaxed_in": "r²SCAN", "starting_structure": "a calculated one from the Alexandria database"}, "values": {"mean_charges_e": {"Ti": 1.2, "Mn": -1.11, "Pt": -1.55}, "charges_of_unlike_sites_e": {"Ti1": 1.09, "Ti2": 1.15, "Ti3": 1.3, "Mn1": -1.07, "Mn2": -1.15}, "mean_basin_volumes_Å3": {"Ti": 10.1, "Mn": 16.8, "Pt": 21.3}}, "ground_state": {"method": "r²SCAN", "program": "our DFT code", "energy_above_hull_meV_per_atom": 31, "magnetic_order": "antiferromagnetic", "kind_of_order_is_decided_in_this_method": false}, "notes_on_the_results": {"notes": ["The remaining notes are on the crystal's structure and ground state.", "The magnetic order is undecided, since the lowest states are too close to rank with confidence."]}, "run_times": {"this_property": ["Our DFT code, r²SCAN single point with Bader charges (20 atoms, 338 k-points, spin-polarised): 2.2 min on 16 vCPUs (AMD EPYC)."]}}